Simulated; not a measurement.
{"formula": "Mg2Ag5Ga2", "space_group": "C2/c", "property": "plasma frequency and Fermi velocity", "method": {"name": "r²SCAN", "program": "The DFT code and BoltzTraP2 26.3.1", "known_error": "In our tests on 28 metals, its plasma frequencies missed the measured ones by 13% in the median and were mostly too high, most of all in the magnets Fe and FeSn, at 1.7 and 2.6 times the measured."}, "notes": ["The sums over the Fermi surface are at 300 K, without spin–orbit coupling. The plasma frequency is Drude's, unscreened. All electrons are taken to have one mean free path λ, which isn't calculated. Correlations that make electrons heavier are left out."], "caution": "Some of these results are doubtful; see the notes after them.", "structure": {"cell": {"a": 12.074, "b": 10.749, "c": 5.022, "beta": 99.47}, "sites": [["Mg", "8f", 0.0962, 0.205, 0.0236], ["Ag", "4e", 0, 0.5586, 0.25], ["Ag", "8f", 0.0988, 0.0708, 0.4987], ["Ag", "8f", 0.2071, 0.4312, 0.0977], ["Ga", "8f", 0.1638, 0.3181, 0.5619]], "relaxed_in": "r²SCAN", "starting_structure": "a calculated one from the Alexandria database"}, "values": {"plasma_frequency_eV": 5.06, "rms_fermi_velocity_1e5_m_per_s": 7.92, "resistivity_times_mean_free_path_1e-16_ohm_m2": 16.4, "lowest_plasma_frequency_eV": 4.76, "highest_plasma_frequency_eV": 5.37, "resistivity_times_mean_free_path_along_best_axis_1e-16_ohm_m2": 14.6, "resistivity_times_mean_free_path_along_worst_axis_1e-16_ohm_m2": 18.4}, "ground_state": {"method": "r²SCAN", "program": "dft", "energy_above_hull_meV_per_atom": 50, "magnetic_order": "none"}, "notes_on_the_results": {"notes": ["The plasma frequency is 5.37 eV along b, 5.03 at 20° from c and 4.76 at 20° from the normal to the bc plane, with a root mean square of 5.06. On their own k-mesh, these sums have 0.28 states per eV and atom at the Fermi level.", "The resistivity times λ is 14.6 × 10⁻¹⁶ Ω m² along b, 16.6 at 12° from c and 18.4 at 12° from the normal to the bc plane, with a harmonic mean of 16.4.", "A check of the slopes at some points suggests that the interpolation makes the plasma frequency about 4% too low.", "The remaining notes are on the crystal's structure and ground state.", "The crystal's relaxation moved far from the starting structure.", "The crystal's relaxation began in space group Cc with 18 atoms in the primitive cell, and ended within 0.03 Å of the higher symmetry of space group C2/c."]}, "run_times": {"this_property": ["r²SCAN single point with band energies, 29 runs (18 atoms, 168 k-points): from 31 s (bands at 76 k-points) to 5.2 min (bands at 320 k-points) on 16 vCPUs, summing to 91 min.", "BoltzTraP2, band interpolation and Boltzmann transport, 4 runs (18 atoms, 6 bands): from 4 s (76 irreducible k-points) to 13 s (1,433 irreducible k-points) on 4 vCPUs (AMD EPYC), summing to 30 s.", "BoltzTraP2, band interpolation and Boltzmann transport, 2 runs (18 atoms, 6 bands): 42 s (4,214 irreducible k-points) and 6.0 min (11,564 irreducible k-points) on 32 vCPUs (AMD EPYC).", "Together these used 28 vCPU-hours."]}}